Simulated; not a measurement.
{"formula": "Sr6SbSe4", "space_group": "Cmcm", "property": "electric field gradients and quadrupole couplings", "method": {"name": "r²SCAN+rVV10", "program": "dft", "known_error": "In our tests on 74 crystals, none a known magnet or with a U, 83 quadrupole couplings lay typically 10% from the measured ones, but small ones can be far off, and in four salts with nearly degenerate d orbitals Fe's Mössbauer splittings were mostly 1.6 to 3 times too large."}, "notes": ["The gradients are for atoms at rest. Vzz is the tensor's principal value of largest size. A coupling is the size of eQVzz/h, for the isotope's tabulated quadrupole moment Q (Stone, IAEA, INDC(NDS)-0833, 2021). A site's number counts its element's sites in the structure's order.", "Spin–orbit coupling is left out, which can move the gradients at and beside Sb. In our tests it moved some heavy elements' by next to nothing, and Bi's in Bi₂Se₃ by over half.", "The gradients are those of the magnetic state, whose order, uneven filling of the orbitals or slight distortion can give a site a gradient or an asymmetry that the structure's symmetry forbids. Where it makes a site's atoms differ, the largest is given. An NQR line leaves out the hyperfine field of that order, which would split it.", "The remaining notes are on the crystal's structure and ground state.", "r²SCAN+rVV10 can give a metal moments that are too large, or that the real one lacks, and can choose the wrong order."], "caution": "Some of these results are doubtful; see the notes after them.", "structure": {"cell": {"a": 4.493, "b": 14.499, "c": 22.288}, "sites": [["Sr", "4a", 0, 0, 0], ["Sr", "4c", 0, 0.1703, 0.25], ["Sr", "8f", 0, 0.2715, 0.5866], ["Sr", "8f", 0, 0.4559, 0.1659], ["Sb", "4c", 0, 0.838, 0.25], ["Se", "8f", 0, 0.0925, 0.1226], ["Se", "8f", 0, 0.3621, 0.0421]], "relaxed_in": "r²SCAN+rVV10", "starting_structure": "a calculated one from the Alexandria database"}, "values": {"sites": {"Sr1": {"Vzz_1e21_V_per_m2": -2.6, "asymmetry": 0.25, "isotope": "87Sr", "quadrupole_coupling_size_MHz": 19.1, "highest_NQR_line_MHz": 3.17}, "Sr2": {"Vzz_1e21_V_per_m2": 0.83, "asymmetry": 0.26, "isotope": "87Sr", "quadrupole_coupling_size_MHz": 6.13, "highest_NQR_line_MHz": 1.02}, "Sr3": {"Vzz_1e21_V_per_m2": 4.12, "asymmetry": 0.28, "isotope": "87Sr", "quadrupole_coupling_size_MHz": 30.4, "highest_NQR_line_MHz": 5.03}, "Sr4": {"Vzz_1e21_V_per_m2": 2.12, "asymmetry": 0.71, "isotope": "87Sr", "quadrupole_coupling_size_MHz": 15.6, "highest_NQR_line_MHz": 2.49}, "Sb": {"Vzz_1e21_V_per_m2": -14.2, "asymmetry": 0.81, "Vzz_axis": "along a", "isotope": "121Sb", "quadrupole_coupling_size_MHz": 186, "highest_NQR_line_MHz": 50.7}, "Se1": {"Vzz_1e21_V_per_m2": -2.1, "asymmetry": 0.35}, "Se2": {"Vzz_1e21_V_per_m2": -1.51, "asymmetry": 0.18}}}, "ground_state": {"method": "r²SCAN+rVV10", "program": "dft", "energy_above_hull_meV_per_atom": 45, "magnetic_order": "ferromagnetic", "kind_of_order_is_decided_in_this_method": false}, "notes_on_the_results": {"notes": ["By Löwdin's projections, Sb's p orbital along the axis of Vzz holds 1.40 electrons, and the two across it 1.33 each on average. These counts move charge from anions to cations, so they compare only between sites with like neighbours, and to about 0.03 electron. In our tests an imbalance of under 0.2 electron followed the gradient poorly.", "At Sr1, Sr2, Sr3, Sr4, Se1 and Se2, a coarser mesh of k-points may change the gradient by up to a quarter, or by 0.04 × 10²¹ V/m² where it is small.", "Where the asymmetry is near 1, Vzz's sign and axis say little.", "The remaining notes are on the crystal's structure and ground state.", "The magnetic order is undecided, since a rougher run with opposed spins, which are slight within the atomic spheres, ended near or below parallel spins and wasn't followed up.", "The ground state's bands, in r²SCAN+rVV10, touch or overlap only slightly, and that functional can close a real gap."]}, "run_times": {"this_property": ["r²SCAN+rVV10 single point with electric field gradients, 2 runs (22 atoms, spin-polarised): 2.7 min (160 k-points) and 5.3 min (300 k-points) on 16 vCPUs (Intel Xeon).", "r²SCAN+rVV10 single point (22 atoms, 160 k-points, spin-polarised): 3.0 min on 16 vCPUs (Intel Xeon).", "Together these used 2.9 vCPU-hours."]}}